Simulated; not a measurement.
{"formula": "CrSi2", "space_group": "P6_222", "property": "vacancy", "of": {"defect": "Cr vacancy", "charge": 0}, "method": {"name": "r²SCAN supercell, relaxed in a fixed cell", "program": "dft", "known_error": "In 25 pure metals the vacancy's energy was 0.3 eV from the measured one on average and up to 1.1 eV off, and five vacancies other than O's in compounds with a gap were 0.2 to 1.1 eV too low; no alloy or metallic compound was checked, and of magnetic compounds only two oxides, whose O vacancies were 0.3 and 0.9 eV too high."}, "notes": ["It is in a supercell of 108 atoms that repeats every 10.8 Å.", "In the compound the chemical potential of Cr is at most its element's, and wherever it is lower, the vacancy costs less by as much.", "Only the neutral defect was calculated, though in a crystal with a gap a charged one may cost less.", "The remaining notes are on the crystal's structure and ground state.", "A real form can lie above another if it is made at high pressure or temperature. DFT can also misrank two forms, as r²SCAN puts rutile above anatase, and hcp Co above bcc.", "r²SCAN puts the magnetic metals Cr, Fe and Co too low in energy beside many of their compounds, so one that has been made can seem unstable, most of all where that element is among its competing phases.", "In an intermetallic compound, boride, carbide or silicide of a transition metal, the gap in r²SCAN can be too wide as well as too narrow."], "caution": "The crystal's structure or ground state is in some doubt; see the notes after the results.", "values": {"formation_energy_with_its_atom_put_in_its_element_eV": 2.84, "the_same_with_no_atom_moved_eV": 3.12, "element_as": "antiferromagnetic bcc Cr (space group Im-3m)", "change_of_net_moment_muB": 0.0}, "structure": {"cell": {"a": 4.365, "c": 6.314}, "sites": [["Cr", "3c", 0.5, 0, 0], ["Si", "6i", 0.1662, 0.3324, 0]], "relaxed_in": "r²SCAN", "starting_structure": "a measured one from the Crystallography Open Database"}, "ground_state": {"method": "r²SCAN", "program": "dft", "energy_above_hull_meV_per_atom": 21, "magnetic_order": "none"}, "notes_on_the_results": {"notes": ["Relaxing moves the nearest atoms: 10 Si by 0.04 Å inwards on average.", "The crystal's gap in r²SCAN is 0.57 eV, and the vacancy leaves 4.0 empty states in it, about 0.3 eV above the valence band.", "A learned potential (PET-OMat) gave DFT its first guess, and found no other low minimum by pushing the atoms around this vacancy.", "The remaining notes are on the crystal's structure and ground state.", "The crystal lies 21 meV per atom above another structure of this formula, one from the Materials Project in space group I4/mmm."]}, "run_times": {"this_property": ["The learned potential PET-OMat, relaxations of a supercell with a vacancy (107 atoms, 1 defect position): 46 s on 16 vCPUs (AMD EPYC).", "r²SCAN relaxation in a fixed cell, 2 runs (3×3×3 k-mesh): 1.8 min (108 atoms, 4 steps) and 2.2 min (107 atoms, 5 steps) on 16 vCPUs (AMD EPYC).", "r²SCAN single point, 4 runs (107 atoms): from 89 s (3×3×3 k-mesh) to 3.3 min (3×3×3 k-mesh, spin-polarised) on 16 vCPUs (AMD EPYC), summing to 9.3 min.", "r²SCAN single point, 2 runs (9 atoms): 10 s (384 k-points) and 10 s (324 k-points) on 4 vCPUs (AMD EPYC).", "Together these used 3.8 vCPU-hours.", "Its runs, timed or not, include those on the perfect crystal, but not any shared ones behind its element's energy."]}}